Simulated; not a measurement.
{"formula": "Nb4InGeC2", "space_group": "P-6m2", "property": "relaxed structure and formation energy", "method": {"name": "r²SCAN", "program": "dft", "known_error": "On alloys and other crystals with few anions or none in our tests, it missed measured formation enthalpies by 0.05 eV per atom and volumes by 1.5% on average. Its competing phases and elements may have used any of our builds. Put on one zero, their energies agreed within 0.13 meV per atom in nine of ten, but about one magnetic run in fifty ended in another state."}, "notes": ["A learned potential took the relaxation's first steps, and DFT finished it. No distortion of lower symmetry was looked for, except any that an order of spins or orbitals brings, so the crystal may be unstable against one.", "In our tests the cohesive energies of 22 transition metals missed by 0.4 eV per atom on average, and a compound carries its elements' errors in proportion.", "The states at the Fermi level are averaged over about 0.1 eV.", "A label such as Nb1 counts that element's sites, in the structure's order.", "Our list of phases has no other structure of this formula, so none was compared."], "values": {"formation_energy_eV_per_atom": -0.555, "energy_above_hull_meV_per_atom": 33, "cohesive_energy_eV_per_atom": 6.46, "band_gap_eV": 0.0, "states_at_fermi_level_per_eV_per_atom": 0.41, "unenhanced_sommerfeld_coefficient_mJ_per_K2_per_mol_of_atoms": 0.96, "density_g_per_cm3": 8.01, "volume_Å3_per_atom": 15.1, "magnetic_order": "none", "dimensions_of_bonding": 3, "is_polar": false, "nearest_neighbours_Å": {"Nb–C": 2.19, "Nb–Ge": 2.71, "Nb–In": 3.03}, "neighbours": {"Nb1": "3 C at 2.21 Å, 3 Ge at 2.71 Å and 9 Nb (3 at 3.00 and 6 at 3.22 Å)", "Nb2": "3 C at 2.19 Å, 9 Nb (3 at 3.00 and 6 at 3.22 Å) and 3 In at 3.03 Å", "In": "6 Nb at 3.03 Å and 6 In at 3.22 Å [anticuboctahedron]", "Ge": "6 Nb at 2.71 Å [distorted trigonal prism]", "C": "6 Nb (3 at 2.19 and 3 at 2.21 Å) [CNb₆ octahedron, angles 86 to 95°]"}, "shortest_distances_of_other_pairs_Å": {"Ge–Ge": 3.22}, "lowest_mixture_of_other_formulas": [{"formula": "Nb4InC3", "space_group": "P6_3/mmc", "share_of_atoms": 0.583, "formation_energy_eV_per_atom": -0.628, "structure_is_by_analogy": true}, {"formula": "Nb5Ge3C", "space_group": "P6_3/mcm", "share_of_atoms": 0.188, "formation_energy_eV_per_atom": -0.606, "structure_is_from": "OQMD"}, {"formula": "Nb10Ge6C", "space_group": "P-31m", "share_of_atoms": 0.177, "formation_energy_eV_per_atom": -0.607, "structure_is_from": "the Materials Project"}, {"formula": "In", "space_group": "Cmce", "share_of_atoms": 0.052, "formation_energy_eV_per_atom": -0.019, "lies_below_the_elements_reference": true, "structure_is_by_analogy": true}], "energy_above_that_mixture_meV_per_atom": 33}, "structure": {"cell": {"a": 3.221, "c": 13.45}, "sites": [["Nb", "2g", 0, 0, 0.3532], ["Nb", "2h", "1/3", "2/3", 0.1782], ["In", "1a", 0, 0, 0], ["Ge", "1d", "1/3", "2/3", 0.5], ["C", "2i", "2/3", "1/3", 0.2643]], "relaxed_in": "r²SCAN", "before_relaxation": {"source": "a calculated one from the Open Quantum Materials Database", "space_group": "P-6m2", "cell": {"a": 3.221, "c": 13.627}, "sites": [["Nb", "2g", 0, 0, 0.3516], ["Nb", "2h", "1/3", "2/3", 0.1764], ["In", "1a", 0, 0, 0], ["Ge", "1d", "1/3", "2/3", 0.5], ["C", "2i", "2/3", "1/3", 0.2624]]}}, "notes_on_the_results": {"notes": ["The hull is built from a list of measured and predicted phases of these elements, in the same method. Most of those were relaxed by a learned potential and then loosely by DFT, which in a few left the potential's cell as it was. Where a further search of such a phase's structure and magnetic order ended lower and lowers the hull, that result counts.", "Through its 3 C, each Nb shares edges with 3 Nb, and corners with 9 Nb (Nb–C–Nb 93 to 179°). That count leaves out In and Ge.", "The formation energy is relative to bcc Nb, tetragonal In, diamond Ge and graphite.", "No lower state came from starting with parallel spins."]}, "run_times": {"relaxation_and_ground_state": ["The learned potential PET-MAD, first guess at the structure, which DFT may not use (8 atoms): 13 s on 4 vCPUs (AMD EPYC).", "r²SCAN single point, 5 runs (8 atoms): from 7 s (363 k-points, light settings) to 15 s (900 k-points) on 4 vCPUs (AMD EPYC), summing to 53 s.", "r²SCAN relaxation (8 atoms, 432 k-points, 5 steps): 16 s on 4 vCPUs (AMD EPYC).", "r²SCAN single point with band energies (8 atoms, 432 k-points, bands at 150 k-points): 22 s on 4 vCPUs (AMD EPYC).", "Together these used 6.9 vCPU-minutes."]}}